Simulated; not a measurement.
{"formula": "Rb2Ag(BF4)F2", "space_group": "P1", "property": "relaxed structure and formation energy", "method": {"name": "r²SCAN", "program": "dft", "known_error": "On oxides and halides in our tests, it missed measured formation enthalpies by 0.07 eV per atom and volumes by 1% on average. Its competing phases and elements may have used any of our builds. Put on one zero, their energies agreed within 0.13 meV per atom in nine of ten, but about one magnetic run in fifty ended in another state."}, "notes": ["A learned potential took the relaxation's first steps, and DFT finished it. No distortion of lower symmetry was looked for, except any that an order of spins or orbitals brings, so the crystal may be unstable against one.", "The hull is built from a list of measured and predicted phases of these elements, in the same method. Most of those were relaxed by a learned potential and then loosely by DFT, which in a few left the potential's cell as it was.", "In our tests the cohesive energies of 22 transition metals missed by 0.4 eV per atom on average, and a compound carries its elements' errors in proportion.", "A label such as Rb1 counts that element's sites, in the structure's order.", "The formation energy is relative to bcc Rb, fcc Ag, α-rhombohedral B and F₂ molecules.", "Our list of phases has no other structure of this formula, so none was compared.", "r²SCAN puts Cu's and Ag's filled d levels too high, so such a compound's gap is typically 1 to 2 eV too narrow, and can close."], "values": {"formation_energy_eV_per_atom": -2.73, "energy_above_hull_meV_per_atom": 34, "cohesive_energy_eV_per_atom": 4.31, "band_gap_eV": 3.71, "gap_is_direct": false, "least_direct_gap_eV": 3.91, "density_g_per_cm3": 3.93, "volume_Å3_per_atom": 17.05, "magnetic_order": "none", "dimensions_of_bonding": 3, "is_polar": true, "nearest_neighbours_Å": {"B–F": 1.4, "Ag–F": 2.11, "Rb–F": 2.76}, "neighbours": {"Rb1": "8 F at 2.80 to 3.13 Å [1 more F at 3.54 Å]", "Rb2": "9 F at 2.76 to 3.16 Å", "Ag": "2 F at 2.11 Å (177° apart) [4 more F at 2.94 to 2.99 Å]", "B": "4 F (3 at 1.40 and 1 at 1.41 Å)", "F1 and F2": "1 Ag at 2.11 Å and 4 Rb at 2.76 to 2.88 Å", "F3, F4 and F5": "1 B at 1.40 to 1.41 Å and 2 Rb at 2.88 to 3.13 Å", "F6": "1 B at 1.40 Å and 3 Rb (1 at 2.96, 1 at 3.13 and 1 at 3.16 Å)"}, "shortest_distances_of_other_pairs_Å": {"Rb–Rb": 3.67, "Rb–Ag": 3.83}, "lowest_mixture_of_other_formulas": [{"formula": "RbBF4", "space_group": "Pnma", "share_of_atoms": 0.6, "formation_energy_eV_per_atom": -3.255, "structure_is_from": "the Materials Project"}, {"formula": "RbAgF3", "space_group": "I4/mcm", "share_of_atoms": 0.167, "formation_energy_eV_per_atom": -2.067, "structure_is_from": "the Materials Project"}, {"formula": "RbF", "space_group": "Fm-3m", "share_of_atoms": 0.133, "formation_energy_eV_per_atom": -2.87, "structure_is_from": "the Materials Project"}, {"formula": "Ag2F", "space_group": "P-3m1", "share_of_atoms": 0.1, "formation_energy_eV_per_atom": -0.847, "structure_is_from": "the Materials Project"}], "energy_above_that_mixture_meV_per_atom": 34}, "structure": {"cell": {"a": 5.088, "b": 5.557, "c": 6.906, "alpha": 68.96, "beta": 70.57, "gamma": 89.61}, "sites": [["Rb", "1a", 0, 0, 0], ["Rb", "1a", 0.4793, 0.4479, 0.084], ["Ag", "1a", 0.2331, 0.7228, 0.5442], ["B", "1a", 0.6849, 0.1836, 0.5708], ["F", "1a", 0.0725, 0.5506, 0.8935], ["F", "1a", 0.4137, 0.8956, 0.1947], ["F", "1a", 0.4147, 0.2157, 0.5578], ["F", "1a", 0.6882, 0.9243, 0.6996], ["F", "1a", 0.7457, 0.3442, 0.6708], ["F", "1a", 0.8809, 0.25, 0.3562]], "relaxed_in": "r²SCAN", "before_relaxation": {"source": "a calculated one from the Alexandria database", "space_group": "P1", "cell": {"a": 5.279, "b": 5.715, "c": 7.056, "alpha": 68.22, "beta": 70.22, "gamma": 89.85}, "sites": [["Rb", "1a", 0, 0, 0], ["Rb", "1a", 0.4815, 0.4539, 0.0759], ["Ag", "1a", 0.2383, 0.7246, 0.5401], ["B", "1a", 0.6928, 0.1902, 0.5679], ["F", "1a", 0.0782, 0.5551, 0.8894], ["F", "1a", 0.4147, 0.8966, 0.1901], ["F", "1a", 0.4265, 0.2142, 0.5598], ["F", "1a", 0.7052, 0.9326, 0.6889], ["F", "1a", 0.7468, 0.3422, 0.6728], ["F", "1a", 0.8838, 0.2712, 0.3513]]}}, "notes_on_the_results": {"notes": ["No moments survive from a start with parallel spins.", "The band gap is indirect, from the zone-boundary point k = (0.5, 0.5, 0.5) to Γ. The least direct gap lies at Γ. Here k is in the reciprocal axes of the conventional cell."]}, "run_times": {"relaxation_and_ground_state": ["The learned potential PET-MAD, first guess at the structure, which DFT may not use (10 atoms): 15 s on 4 vCPUs (AMD EPYC).", "r²SCAN single point (10 atoms, 60 k-points, spin-polarised): 13 s on 4 vCPUs (AMD EPYC).", "r²SCAN single point (10 atoms, 280 k-points): 18 s on 16 vCPUs (Intel Xeon).", "r²SCAN relaxation (10 atoms, 60 k-points, 5 steps): 16 s on 16 vCPUs (Intel Xeon).", "r²SCAN single point with band energies (10 atoms, 60 k-points, bands at 215 k-points): 14 s on 16 vCPUs (Intel Xeon).", "r²SCAN single point with band energies (10 atoms, 60 k-points, bands at 22 k-points): 19 s on 4 vCPUs (Intel Xeon).", "Together these used 16 vCPU-minutes."]}}